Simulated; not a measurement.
{"formula": "Sr4Ti4O11", "space_group": "Pmm2", "property": "plasma frequency and Fermi velocity", "method": {"name": "r²SCAN+U (U = 1.4 eV on Ti)", "program": "The DFT code and BoltzTraP2 26.3.1", "known_error": "In our tests on 28 metals, its plasma frequencies missed the measured ones by 13% in the median and were mostly too high, most of all in the magnets Fe and FeSn, at 1.7 and 2.6 times the measured."}, "notes": ["BoltzTraP2 interpolated the bands from 248 irreducible k-points. The sums over the Fermi surface are at 300 K, without spin–orbit coupling. The plasma frequency is Drude's, unscreened. All electrons are taken to have one mean free path λ, which isn't calculated. Correlations that make electrons heavier are left out.", "These figures depend on the U, and this method can leave a real Mott insulator metallic.", "These are the figures of the magnetic order that is given, and can change much with that order.", "The remaining notes are on the crystal's structure and ground state.", "r²SCAN+U can choose the wrong magnetic order, or give one to a crystal that really has none."], "caution": "The crystal's structure or ground state is in some doubt; see the notes after the results.", "structure": {"cell": {"a": 5.548, "b": 7.81, "c": 5.554}, "sites": [["Sr", "1a", 0, 0, 0.0004], ["Sr", "1b", 0, 0.5, 0], ["Sr", "1c", 0.5, 0, 0.4956], ["Sr", "1d", 0.5, 0.5, 0.4988], ["Ti", "2g", 0, 0.2542, 0.4998], ["Ti", "2h", 0.5, 0.242, 0.9968], ["O", "1a", 0, 0, 0.5185], ["O", "1b", 0, 0.5, 0.475], ["O", "1c", 0.5, 0, 0.972], ["O", "4i", 0.2527, 0.2694, 0.7519], ["O", "4i", 0.2538, 0.2476, 0.2453]], "relaxed_in": "r²SCAN+U (U = 1.4 eV on Ti)", "starting_structure": "a calculated one from the Open Quantum Materials Database"}, "values": {"plasma_frequency_eV": 1.9, "rms_fermi_velocity_1e5_m_per_s": 2.86, "resistivity_times_mean_free_path_1e-16_ohm_m2": 40.5, "lowest_plasma_frequency_eV": 1.7, "highest_plasma_frequency_eV": 2.01, "resistivity_times_mean_free_path_along_best_axis_1e-16_ohm_m2": 38.5, "resistivity_times_mean_free_path_along_worst_axis_1e-16_ohm_m2": 42.9, "spin_polarisation_of_current_percent": 90}, "ground_state": {"method": "r²SCAN+U", "program": "dft", "energy_above_hull_meV_per_atom": 45, "magnetic_order": "ferromagnetic", "kind_of_order_is_decided_in_this_method": false}, "notes_on_the_results": {"notes": ["The plasma frequency is 2.01 eV along a, 1.97 along c and 1.70 along b, with a root mean square of 1.90.", "The resistivity times λ is 38.5 × 10⁻¹⁶ Ω m² along a, 40.2 along c and 42.9 along b, with a harmonic mean of 40.5.", "The mean plasma frequency is 1.85 eV for the majority spin and 0.42 eV for the minority spin, which add in squares. In these sums the two spins have 0.20 and 0.02 states per eV and atom, with root-mean-square velocities of 2.90 and 2.26 × 10⁵ m/s. With one relaxation time, the current's spin polarisation is 90%, in favour of the majority spin.", "The remaining notes are on the crystal's structure and ground state.", "The crystal's relaxation began in space group Pm with 19 atoms in the primitive cell, and ended within 0.03 Å of the higher symmetry of space group Pmm2.", "The lowest calculated mixture of competing phases rests on the fitted energy of Ti, with which that metal's compounds are usually off by 0.1 eV for each of its atoms, and seldom by over 0.3. Alloys and other metal-rich compounds of Ti are left out in r²SCAN+U, and one of them might lower the mixture.", "The magnetic order is undecided, since the lowest states are too close to rank with confidence.", "The gap depends on the order: in r²SCAN+U and on the same k-points, another state, with opposed spins and no net moment, has a gap of 0.31 eV.", "The crystal comes out as a metal with its U, which suits insulators: a U favours moments, and an order of charges or orbitals that would open a gap can be missed."]}, "run_times": {"this_property": ["r²SCAN+U single point with band energies, 3 runs (19 atoms, 392 k-points, spin-polarised): from 4.4 min (bands at 96 k-points) to 6.8 min (bands at 320 k-points) on 16 vCPUs (AMD EPYC), summing to 18 min.", "BoltzTraP2, band interpolation and Boltzmann transport, 2 runs (19 atoms, 10 bands): 3 s (96 irreducible k-points) and 3 s (248 irreducible k-points) on 4 vCPUs (AMD EPYC).", "Together these used 4.8 vCPU-hours."]}}